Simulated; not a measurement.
{"property": "adsorption energy", "adsorbate": "O", "adsorbate_name": "oxygen atom", "adsorbate_formula": "O", "surface": "bare α-Al₂O₃(0001)", "series": ["Adsorption of single atoms on bare α-Al₂O₃(0001), changing the element", "Adsorption of OHx on bare α-Al₂O₃(0001), changing the number of H", "Adsorption of O on bare oxides, changing the oxide", "Adsorption of O on bare Al₂O₃, changing its form and face", "Adsorption of O on α-Al₂O₃(0001), changing how the surface is ended"], "definition": "The energy of the slab with one adsorbate, less those of the relaxed clean slab and the free adsorbate, so that a negative one means binding. It has no zero-point, thermal or spin–orbit term.", "method": "Plane-wave PAW DFT, with a dipole correction and Gaussian smearing of 0.01 eV, extrapolated to none. r²SCAN+rVV10 relaxed the slabs at a cutoff of 570 eV with the Γ point. rev-vdW-DF2, RPBE-D3, HSE06-D3 and ωB97M-V are self-consistent single points on those structures, at 510 eV (570 for ωB97M-V). D3 is the dftd3 library's, with zero damping for RPBE and Becke–Johnson damping for HSE06. The free adsorbate is in a box, at Γ. The DFT code's cutoffs are the middle of a smooth edge, and its single points have its search for lower electronic states. The slab's runs have no spin, and that with the adsorbate was tested for a magnetic state.", "slab": "The slab was cut from the bulk crystal, with 4 Al–O₃–Al layers, of which the lowest is held. Its back is bare and relaxed. Its cell has 56 Al and 84 O, and one adsorbate on one side, which is 0.73 per nm².", "search": "The learned potential PET-MAD with D3 and another learned potential proposed poses from 128 starts and 16 further moves. DFT took a few steps in 4 trials, starting with 0 or 2 unpaired electrons, and went on to relax 2. The search didn't look for reactions with the surface or for sites beneath it, which may lie lower. Starts were put in contact, so a barrier may lie between the gas and a structure here.", "known_errors": "Against 25 measured energies of small molecules on bare MgO, TiO₂ and ZnO, r²SCAN+rVV10 passed our check. It missed them by 0.12 eV on average (20% of their mean), always binding too strongly, and changes between like cases by 0.08 eV (23%). The other methods' errors in the energies were 9% in rev-vdW-DF2, 17% in RPBE-D3, 24% in HSE06-D3 and 19% in ωB97M-V. None of those adsorbates was a radical or a reactive fragment, so this case counts as unchecked. In 76 adsorptions of molecules on silicon and, less often, its oxide and nitride, mostly weak ones, the mean differences from our values corrected to CCSD(T) were 8% (0.05 eV) for r²SCAN+rVV10, 10% for rev-vdW-DF2, 12% for ωB97M-V, 15% for RPBE-D3 and 17% for HSE06-D3. In 70 random cases, two searches that were at least as thorough as this one differed by over 0.05 eV in five (by up to 1.2 eV, or about 50%), and in a sixth only one of them found a minimum with the molecule whole. So a lower structure is missed in a few per cent or more. In 25 cases, 1.3 to 2 times the area moved the energy by 0.02 eV on average (1%), and 0.19 at most. In 27 cases on nine crystalline faces, a slab half as thick again moved it by 0.01 eV on average (1%) and 0.08 at most, but on rutile TiO₂(110) the thickness moved it by up to 0.3 eV (12%).", "adsorption_energy_eV": {"r²SCAN+rVV10": -2.04, "rev-vdW-DF2": -2.38, "RPBE-D3": -2.05, "HSE06-D3": -1.78, "ωB97M-V": -1.9}, "the_same_from_half_of_O2_eV": {"r²SCAN+rVV10": 0.8, "rev-vdW-DF2": 0.7, "RPBE-D3": 0.85, "HSE06-D3": 0.94, "ωB97M-V": 0.78}, "in_r²SCAN+rVV10": {"geometry": {"about": "A bond here is a distance within 0.4 Å of the sum of two covalent radii, or 0.3 Å with H.", "binding": "It is bonded to 1 Al and 1 O of the surface.", "bonds_to_the_surface": {"adsorbate O to surface Al (which had bonds to 3 O)": {"ang": [1.77], "bond_index_ICOBI": [0.58]}, "adsorbate O to surface O (which had bonds to 3 Al)": {"ang": [1.53], "bond_index_ICOBI": [0.94]}}, "height_of_its_lowest_O_over_the_outermost_Al_and_O_ang": 1.39, "largest_move_in_the_slab_but_for_H_ang": {"Al": 0.38}, "shortest_distance_to_its_periodic_images_ang": 12.58}, "parts_of_the_energy_eV": {"straining_the_slab": 0.73, "joining_the_two_in_those_shapes": -2.77}, "rVV10's_term_within_the_whole_eV": -0.08, "bader_charges_e": {"net_on_the_adsorbate's_atoms": -0.7, "at_its_closest_bonds_before_and_after": {"surface Al (which had bonds to 3 O)": [2.55, 2.57], "surface O (which had bonds to 3 Al)": [-1.71, -1.07]}}, "shift_of_the_vacuum_level_on_adsorption_eV": 0.13, "moments_muB": {"free_adsorbate": 2.0, "clean_slab": 0.0, "slab_with_the_adsorbate": 0.0, "of_which_on_the_adsorbate_by_hirshfeld": 0.0}, "vibrations": {"about": "Harmonic and unscaled. The slab is fixed but for atoms bonded to the adsorbate (unless 6.5 or more times as heavy as their partner), so some modes are partly the slab's. The zero-point change is with all of it fixed. The adsorbed list has only modes with over 12% of their kinetic energy on the adsorbate. Modes against the surface are rough, and those under 100 cm⁻¹ aren't listed.", "adsorbed_per_cm": [916], "change_of_zero_point_energy_on_adsorption_eV": 0.08}, "other_relaxed_structures": [{"binding": "It is bonded to 1 Al of the surface.", "closest_bonds": ["adsorbate O to surface Al (which had bonds to 3 O), 1.79 Å"], "moment_muB": 2.0, "energy_from_the_same_zero_eV": -1.58}], "structure": {"about": "In Å, from the slab's nearest atom, with z along the outward normal.", "cell_ang": [[12.576, 0.0, 0.0], [-6.288, 10.891, 0.0], [0.0, 0.0, 24.0]], "adsorbate": ["O -0.20 0.03 1.52"], "nearest_atoms_of_the_slab": ["O 0.00 0.00 0.00", "Al -1.60 0.59 0.59", "Al 1.20 1.13 -0.83", "O -0.89 -2.44 0.06", "O -2.81 -0.48 0.08", "O -1.81 2.20 0.09", "O 0.78 2.60 0.08", "Al 0.27 -1.57 -1.14", "O 1.66 -2.05 0.06", "O 2.67 0.66 0.08", "Al 2.96 -0.99 0.23", "Al -2.41 -2.01 -0.78", "O -0.21 1.55 -2.07"]}}, "orbital_levels_from_the_vacuum_eV": {"about": "A thin slab's edges differ from a thick crystal's, and may be those of either face. An empty level within 1.2 eV of the vacuum is left out.", "r²SCAN+rVV10": {"clean_slab_over_the_whole_zone": {"highest_filled": -6.63, "lowest_empty": -1.29}, "free_adsorbate": {"highest_filled": -7.89, "lowest_empty": -5.43}, "with_the_adsorbate_on_the_mesh": {"highest_filled": -6.47, "lowest_empty": -2.04, "shares_of_those_on_the_adsorbate": [0.63, 0.53]}}, "HSE06": {"clean_slab_over_the_whole_zone": {"highest_filled": -7.37}, "free_adsorbate": {"highest_filled": -9.06, "lowest_empty": -4.72}, "with_the_adsorbate_on_the_mesh": {"highest_filled": -7.39, "lowest_empty": -1.36, "shares_of_those_on_the_adsorbate": [0.4, 0.29]}}}, "runs_below": "They are those on the slab with its adsorbate, and any that ran out of memory. The references' had like inputs, and are left out with their warnings. The first steps were stopped after six on purpose, which the DFT code can call a failure.", "run_times": ["relaxations with a learned potential, and not DFT, 2 runs (141 atoms): 1 to 8 s each on one shared H100.", "anneals by molecular dynamics, and relaxations with a learned potential, and not DFT (141 atoms): 40 s on one shared H100.", "search for poses with the learned potential PET-MAD-S 1.6.0 and D3 (141 atoms): 519 s on 16 vCPUs (AMD EPYC).", "r²SCAN+rVV10 first steps from several poses in the DFT code (141 atoms): 364 s on 8 vCPUs (AMD EPYC).", "r²SCAN+rVV10 relaxation (141 atoms): 120 s on 8 vCPUs (AMD EPYC).", "r²SCAN+rVV10 forces at displaced structures, for vibrations, in the DFT code (141 atoms): 323 s on 8 vCPUs (AMD EPYC).", "r²SCAN+rVV10 single point, 2 runs (141 atoms): 111 to 319 s each on 8 vCPUs (AMD EPYC).", "rev-vdW-DF2 and RPBE single points (141 atoms): 22 s on 8 vCPUs (AMD EPYC).", "HSE06 single point (141 atoms): 15 s on one H200.", "ωB97M-V single point (141 atoms): 19 s on one H200."]}